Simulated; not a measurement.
{"formula": "CsSrHoCl6", "space_group": "P312", "property": "orbital make-up of the electronic states", "method": {"name": "r²SCAN+rVV10, with Löwdin's projections of the states", "program": "our DFT code", "known_error": "In our tests on 61 crystals, our DFT code and VASP agreed within 0.05 eV on a centre and 1 point on a share nine times in ten, but another choice of orbitals often changes a share by 10 to 60% of itself, and typically moves a centre by 0.1 eV, or by 0.3 for an early metal's d and 0.7 for a metal's p."}, "notes": ["Our DFT code projects the states on free atoms' orbitals, made orthogonal by Löwdin's method, and our own script averages over energy, so counts and shares are approximate.", "A shell's centre is the mean energy of the middle 80% of its filled states, over all its element's atoms, and its marks are the means around their 10% and 90% points. Its count includes its share of the bonds, so a formally empty shell has one too.", "Energies are from the valence-band top, and states are counted down to −17 eV. A shell may have gaps between its marks, so its centre is a mean and needn't be a level. Weight in a distant band can pull a mark far out, and the centre too.", "The shares of the highest filled and the lowest empty state are means over any states that are degenerate with them. Those within 0.3 eV can differ, since a flatter band nearby can outweigh that state.", "The rest of the states lies in shells that aren't named, such as most elements' outer s, or in no orbital, as between the atoms. Most metals' empty p shells aren't projected on, so their neighbours' counts and shares take in part of that weight.", "The empty d shell of Sr is projected on for the shares, and not for the counts.", "The empty d shell of Cs isn't projected on, so the other atoms' shares take in part of that weight.", "The d shells of Sr and Ho are wide enough to take in part of the neighbours' states, so their weight in the filled states can be too high.", "These states are calculated without spin–orbit coupling, which would split Cs 5p.", "The remaining notes are on the crystal's structure and ground state.", "Ho is calculated as trivalent, with its 4f electrons held in the core, so their moment and levels are left out. Its PAW file is pslibrary's, regenerated with an added f projector that was set by agreement with VASP.", "The gap in r²SCAN+rVV10 is usually too narrow, but the 4f levels that are left out, above all Pr's and Tb's, can really lie inside a wide gap, and make the real one narrower still."], "structure": {"cell": {"a": 7.308, "c": 7.082}, "sites": [["Cs", "1a", 0, 0, 0], ["Sr", "1d", "1/3", "2/3", 0.5], ["Ho", "1f", "2/3", "1/3", 0.5], ["Cl", "6l", 0.3931, 0.0258, 0.7163]], "relaxed_in": "r²SCAN+rVV10", "starting_structure": "a calculated one from the Alexandria database"}, "values": {"filled_shells": {"Cs 5p": {"electrons_per_atom": 6.0, "centre_eV": -5.38, "lower_mark_eV": -5.4, "upper_mark_eV": -5.2}, "Ho 5d": {"electrons_per_atom": 1.7, "centre_eV": null, "lower_mark_eV": null, "upper_mark_eV": -1.0}, "Cl 3p": {"electrons_per_atom": 5.6, "centre_eV": -0.79, "lower_mark_eV": -1.6, "upper_mark_eV": -0.1}}, "shares_within_0.3_eV_of_the_valence_band_top_percent": {"Cl 3p": 97, "Sr 4d": 1, "the rest": 1}, "shares_within_0.3_eV_of_the_conduction_band_bottom_percent": {"Ho 5d": 74, "Cl 3p": 10, "Sr 4d": 5, "the rest": 11}, "shares_of_the_highest_filled_state_percent": {"Cl 3p": 98, "the rest": 1}, "shares_of_the_lowest_empty_state_percent": {"Ho 5d": 73, "Cl 3p": 9, "Sr 4d": 8, "the rest": 11}}, "ground_state": {"method": "r²SCAN+rVV10", "program": "our DFT code", "energy_above_hull_meV_per_atom": 63, "magnetic_order_without_4f_moments": "none"}, "notes_on_the_results": {"notes": ["Part of Ho 5d lies far down, among the s bands, which pull its lower mark down to −12.9 eV, and can pull its centre too, which comes out at −3.00 eV, so neither is given as a value.", "The highest energy at which Cs 5p holds most of the states is −5.35 eV, and the next band begins 3.25 eV above that."]}, "run_times": {"this_property": ["Our DFT code, r²SCAN+rVV10 single point with density of states, 2 runs (9 atoms, 4×4×4 k-mesh, 648-point k-mesh for the density of states): 15 s each on 16 vCPUs (AMD EPYC).", "Of these, the runs added for the analysis of the shells (methods run: r²SCAN+rVV10) used 4.0 vCPU-minutes.", "Of these, the runs added for the analysis of the band edges (methods run: r²SCAN+rVV10) used 4.0 vCPU-minutes.", "A calculation may also rest on runs that weren't added for it."]}}